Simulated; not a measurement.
{"formula": "MgSnSb2", "space_group": "I-42d", "property": "point defect", "of": {"defect": "Sn on Mg's site"}, "method": {"name": "r²SCAN+rVV10 supercell at one k-point, searched from several starting structures in PBEsol, corrected for its size, and set against HSE06's band edges", "program": "VASP 6.6.1, with our DFT code for the band edges and the permittivity, and pydefect 0.10.1 for the correction", "known_error": "This sort of defect wasn't checked systematically, but donors' levels deeper than 0.1 eV were 0.4 eV from measured ones on average, and anion vacancies' 0.6 eV; formation energies were 0.5 eV off for Schottky and Frenkel pairs, nearly all in halides, and a like calculation of neutral oxygen vacancies was 0.8 eV off."}, "notes": ["Charges from +2 to −4 were calculated, in a supercell of 48 atoms whose images lie 12.2 Å apart. There, at one mean-value k-point, away from Γ, VASP relaxed 27 defect structures with PBEsol, and then, with r²SCAN+rVV10, the best at each charge that the defect held. A relaxation stops, often at its first step in the second functional, once it is predicted to gain under 4 meV more in the first or 8 meV in the second, and that gain is counted. One that runs out of steps may have up to 50 meV left. The size correction (after Kumagai and Oba) uses a static permittivity of 13.3 to 14.1 by axis.", "Only the nearest neighbours are listed, so longer bonds may be left out.", "The remaining notes are on the crystal's structure and ground state.", "Without spin–orbit coupling, a narrow gap in r²SCAN+rVV10 of a compound of Sb, Te, Hg or Tl can be too wide as well as too narrow.", "With spin–orbit coupling a gap in r²SCAN+rVV10 is usually too narrow, so it needn't be nearer the real one than the gap without."], "caution": "Some of these results are doubtful; see the notes after them.", "structure": {"cell": {"a": 6.538, "c": 12.842}, "sites": [["Mg", "4a", 0, 0, 0], ["Sn", "4b", 0, 0, 0.5], ["Sb", "8d", 0.249, 0.25, 0.125]], "relaxed_in": "r²SCAN+rVV10", "starting_structure": "a calculated one, made by putting other elements into a structure from the Materials Project or the Crystallography Open Database and relaxing it with the learned potential PET-OMat"}, "values": {"stable_charges": null, "transition_levels": null, "formation_energy_with_fermi_level_at_valence_band_top_eV": null, "formation_energy_with_fermi_level_in_mid_gap_eV": null}, "ground_state": {"method": "r²SCAN+rVV10", "program": "our DFT code", "energy_above_hull_meV_per_atom": 22, "magnetic_order": "none"}, "notes_on_the_results": {"notes": ["The band edges are HSE06's, by our DFT code, 1.0 eV apart. Aligned by the mean electrostatic potential, HSE06's valence-band top lies 0.16 eV below r²SCAN+rVV10's, and its conduction-band bottom 0.08 eV above r²SCAN+rVV10's, whose gap is 0.78 eV with the supercell's settings. These values leave out spin–orbit coupling, which narrows the ground state's gap by 0.18 eV. Unless it is said below, a deep level stays put while those edges move, so its depth changes by that edge's shift.", "The defect's levels aren't settled, since at a charge of −4 the whole cell rearranged. Started from the same rearrangement, the perfect supercell gains nothing that matters in PBEsol, so the rearrangement is the defect's own, and reaches too far for this cell.", "The study goes on without counting those runs of the defect, so none of the numbers below is settled. As the Fermi level rises through the gap, the defect's charge goes from +2 to +1, then 0. (+2/+1) lies 0.66 eV above the valence-band top and 0.36 eV below the conduction-band bottom. (+1/0) lies 0.84 eV above the valence-band top and 0.18 eV below the conduction-band bottom.", "At a charge of +2, it has 4 Sb at 2.86 Å, where Mg had 4 Sb at 2.81 Å. At a charge of +1, with one unpaired electron and 57% of the atoms' spin on one Sn and three Sb, it has 4 Sb at 2.91 Å, where Mg had 4 Sb at 2.81 Å. At a charge of 0, it has 3 Sb at 2.89 Å, 1 Mg at 3.23 Å and 1 Sn at 3.49 Å, where Mg had 4 Sb at 2.81 Å (of which 1 Sb is now 4.06 Å away), and lies 1.7 Å off the site.", "Formation energy, not settled: 0.75 eV with the Fermi level in mid-gap (−0.28 eV at the valence-band top and 1.23 eV at the conduction-band bottom), under the conditions of growth that favour the defect most, with chemical potentials, counted from the elements at 0 K, of −0.03 eV for Sn and −0.82 eV for Mg, in equilibrium with elemental Sb, solid Mg₃Sb₂ from the Materials Project and solid SnSb (structure by analogy). Where the energy is below zero, the defect would form until it had moved the Fermi level. These energies put the crystal 22 meV per atom above its competing phases of other formulas, which is within the functional's error, so it is taken as level with them, which narrows the chemical potentials' range or fixes them.", "At a charge of +1 the defect can capture a hole from the valence-band top, which frees 0.66 eV. Its luminescence isn't settled, since its levels aren't, so these numbers are only for information. The atoms then move, by 3.1 amu^½ Å in mass-weighted distance, and give 0.11 eV to phonons, so the emission peaks at 0.56 eV. Of that relaxation, 0.02 eV is the correction for the cell's size, mostly for the ions' polarisation beyond it. The motion and its forces are only those within the cell. By the forces that set off that motion, the phonons' mean energy is 17 meV, and so the Huang–Rhys factor is 6.3. That makes the band 0.10 eV wide at half its height in the cold, and 0.18 eV at 300 K. The two states' parabolas cross 0.73 eV up, which is the classical barrier to capture without light. Any error in HSE06's gap passes into these energies.", "At a charge of −2 and −4 at least one starting structure didn't settle, or rearranged the whole cell, and is left out.", "These further numbers aren't settled. Another state at a charge of −4 isn't counted, since the whole cell rearranged. If it is counted, then by r²SCAN+rVV10's own states, at +2, +1, 0, −1, −2, −3 and −4, the uncounted state at a charge of −4 misses being stable by 1.13 eV."]}, "run_times": {"this_property": ["Our DFT code, r²SCAN single point, 2 runs (8 atoms): 6 s (32 k-points) and 10 s (147 k-points) on 4 vCPUs.", "Our DFT code, r²SCAN single point with band energies, 3 runs (8 atoms, 75 k-points): from 5 s (bands at 4 k-points) to 23 s (bands at 61 k-points) on 4 vCPUs, summing to 37 s.", "Our DFT code, HSE06 single point with band energies (8 atoms, 75 k-points, bands at 2 k-points): 45 s on 16 vCPUs (AMD EPYC).", "Our DFT code, r²SCAN DFPT Γ-point phonons, permittivity and Born charges with their ground state (8 atoms, 75 k-points, further k-points of its own for the field's response): 1.9 min on 4 vCPUs (AMD EPYC 9R45).", "pydefect, finite-size charge corrections, 32 runs: 2 to 3 s each on 4 vCPUs (AMD EPYC), summing to 71 s.", "Its runs, timed or not, include those on the perfect crystal, and any on an element, but not those behind its hull of competing phases."]}}